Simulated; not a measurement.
{"formula": "Ti7WN8", "space_group": "Fm-3m", "property": "phonon spectrum", "method": {"name": "harmonic phonons by finite displacements in r²SCAN", "program": "Our DFT code for the forces and phonopy 4.13 for the interpolation, with our own scripts for the force constants and sums", "known_error": "In our tests of r²SCAN, 11 of 136 crystals with a measured structure had an imaginary mode, and in 7 crystals whose lowest mode was at 20i to 73i cm⁻¹, VASP's lay within 9 cm⁻¹ of it."}, "notes": ["The force constants are from frozen waves at 3 distinct wavevectors, on a superlattice that is at least 11 Å across.", "The electrons are smeared by 0.15 eV, which weakens any anomaly that comes from the Fermi surface.", "The zone's boundary is listed only where a wave doubles the cell.", "In a metal an imaginary mode can depend on the functional: in our test on a compound without moments, one of about 70i cm⁻¹ in r²SCAN was a real 75 in PBEsol.", "The k-points can move a metal's low modes far: in our tests a denser mesh raised one by half in one metal, and made a large imaginary one real in another.", "The dispersion's lines are in the reciprocal axes of the conventional cell, and run from Γ up to the wave that doubles the primitive cell. A point with * is interpolated, which is least sure for the lowest branches, and can make a real mode imaginary.", "A negative frequency is an imaginary one.", "The values leave out spin–orbit coupling."], "caution": "Some of these results are doubtful; see the notes after them.", "structure": {"cell": {"a": 8.484}, "sites": [["Ti", "4a", 0, 0, 0], ["Ti", "24d", 0, 0.25, 0.25], ["W", "4b", 0.5, 0.5, 0.5], ["N", "8c", 0.25, 0.25, 0.25], ["N", "24e", 0.247, 0, 0]], "relaxed_in": "r²SCAN", "starting_structure": "an ordered model of a disordered alloy, made by putting other elements into a structure from the Materials Project or the Crystallography Open Database and relaxing it with the learned potential PET-OMat"}, "values": {"has_imaginary_modes": true, "most_imaginary_frequency_cm-1": -169, "most_imaginary_at": "L", "highest_frequency_cm-1": 619, "optical_frequencies_at_gamma_cm-1": [-48, -48, -48, 122, 122, 122, 166, 166, 166, 183, 183, 244, 244, 244, 249, 249, 249, 258, 292, 292, 292, 496, 496, 496, 526, 526, 526, 527, 527, 527, 534, 534, 534, 538, 538, 538, 556, 556, 556, 576, 576, 584, 584, 584, 605], "frequencies_at_zone_boundary_cm-1": {"L": [-169, -169, 83, 123, 130, 141, 141, 147, 147, 168, 168, 213, 213, 223, 223, 223, 245, 245, 264, 269, 269, 279, 280, 290, 526, 526, 529, 529, 532, 534, 534, 534, 535, 535, 536, 545, 547, 547, 547, 549, 555, 555, 561, 561, 574, 588, 588, 589], "X": [90, 90, 133, 139, 139, 151, 171, 171, 186, 186, 187, 212, 225, 236, 236, 239, 244, 247, 255, 256, 272, 272, 283, 283, 495, 495, 498, 498, 506, 508, 508, 510, 523, 523, 528, 528, 531, 539, 539, 546, 554, 557, 562, 576, 576, 590, 594, 619]}, "dispersion_cm-1": {"(ζ, 0, 0)": {"ζ = 0": [-48, -48, -48, 0, 0, 0, 122, 122, 122, 166, 166, 166, 183, 183, 244, 244, 244, 249, 249, 249, 258, 292, 292, 292, 496, 496, 496, 526, 526, 526, 527, 527, 527, 534, 534, 534, 538, 538, 538, 556, 556, 556, 576, 576, 584, 584, 584, 605], "ζ = 1/4*": [-56, -49, -49, 67, 67, 93, 122, 122, 129, 163, 163, 164, 181, 190, 238, 245, 245, 245, 255, 255, 262, 283, 290, 290, 498, 498, 511, 524, 524, 528, 528, 528, 533, 533, 533, 538, 540, 541, 541, 551, 551, 552, 579, 580, 581, 581, 581, 605], "ζ = 1/2*": [-27, -27, -21, 113, 113, 137, 137, 152, 161, 161, 172, 173, 176, 207, 227, 235, 241, 241, 268, 269, 269, 269, 285, 285, 500, 500, 518, 518, 523, 523, 526, 531, 531, 533, 536, 538, 538, 541, 544, 544, 545, 556, 569, 578, 578, 585, 587, 608], "ζ = 1": [90, 90, 133, 139, 139, 151, 171, 171, 186, 186, 187, 212, 225, 236, 236, 239, 244, 247, 255, 256, 272, 272, 283, 283, 495, 495, 498, 498, 506, 508, 508, 510, 523, 523, 528, 528, 531, 539, 539, 546, 554, 557, 562, 576, 576, 590, 594, 619]}, "(ζ, ζ, 0)": {"ζ = 0": [-48, -48, -48, 0, 0, 0, 122, 122, 122, 166, 166, 166, 183, 183, 244, 244, 244, 249, 249, 249, 258, 292, 292, 292, 496, 496, 496, 526, 526, 526, 527, 527, 527, 534, 534, 534, 538, 538, 538, 556, 556, 556, 576, 576, 584, 584, 584, 605], "ζ = 1/2*": [-151, -7, 84, 126, 139, 141, 144, 150, 167, 168, 183, 190, 209, 215, 219, 233, 242, 258, 263, 265, 265, 275, 277, 281, 502, 515, 524, 525, 525, 527, 528, 529, 530, 534, 535, 537, 539, 542, 547, 551, 558, 560, 565, 567, 568, 578, 589, 609], "ζ = 1": [90, 90, 133, 139, 139, 151, 171, 171, 186, 186, 187, 212, 225, 236, 236, 239, 244, 247, 255, 256, 272, 272, 283, 283, 495, 495, 498, 498, 506, 508, 508, 510, 523, 523, 528, 528, 531, 539, 539, 546, 554, 557, 562, 576, 576, 590, 594, 619]}, "(ζ, ζ, ζ)": {"ζ = 0": [-48, -48, -48, 0, 0, 0, 122, 122, 122, 166, 166, 166, 183, 183, 244, 244, 244, 249, 249, 249, 258, 292, 292, 292, 496, 496, 496, 526, 526, 526, 527, 527, 527, 534, 534, 534, 538, 538, 538, 556, 556, 556, 576, 576, 584, 584, 584, 605], "ζ = 1/4*": [-120, -120, 91, 97, 97, 102, 140, 140, 148, 162, 162, 179, 191, 191, 234, 239, 239, 250, 250, 269, 273, 278, 278, 285, 510, 510, 517, 529, 529, 530, 530, 531, 531, 536, 536, 539, 543, 544, 544, 546, 546, 555, 573, 575, 575, 585, 585, 602], "ζ = 1/2": [-169, -169, 83, 123, 130, 141, 141, 147, 147, 168, 168, 213, 213, 223, 223, 223, 245, 245, 264, 269, 269, 279, 280, 290, 526, 526, 529, 529, 532, 534, 534, 534, 535, 535, 536, 545, 547, 547, 547, 549, 555, 555, 561, 561, 574, 588, 588, 589]}}, "density_of_states": {"bin_width_cm-1": 40, "percent_of_modes": [0, 1, 3, 8, 9, 8, 14, 2, 0, 0, 0, 0, 9, 28, 11, 2], "percent_imaginary": 3.3}, "mean_frequency_cm-1": null, "zero_point_energy_meV_per_atom": null, "vibrational_entropy_J_per_K_mol_atoms": null, "isochoric_heat_capacity_J_per_K_mol_atoms": null}, "ground_state": {"method": "r²SCAN", "program": "our DFT code", "energy_above_hull_meV_per_atom": 53, "magnetic_order": "none"}, "notes_on_the_results": {"notes": ["The imaginary modes weren't calculated again with more k-points, although too few can make one where the bands are steep.", "There are imaginary modes at 2 of the 3 wavevectors that were calculated. The lowest calculated mode is 169i cm⁻¹ at L. It has 48% of its kinetic energy on W, 41% on Ti and 11% on N, and moves the atoms mostly across the wavevector. So the crystal, as calculated, would distort at 0 K, unless zero-point motion prevents it. Heat can make such a structure stable, which harmonic phonons can't show.", "The sums over the modes don't count as values, since they need every mode to be real. With every imaginary mode, which is 3.3% of all, taken as a real one of the same size, the sums over the zone give a mean frequency of 370 cm⁻¹, a zero-point energy of 68.8 meV per atom, and at 298 K an entropy of 18.1 and a heat capacity of 18.7 J/(K·mol of atoms). The lowest gap in the spectrum runs from 292 to 495 cm⁻¹."]}, "run_times": {"this_property": ["Our DFT code, r²SCAN single point (16 atoms, 864 k-points): 16 s on 4 vCPUs (AMD EPYC).", "Our DFT code, r²SCAN single point, 17 runs: from 48 s (16 atoms, 864 k-points) to 3.0 min (32 atoms, 432 k-points) on 16 vCPUs (AMD EPYC), summing to 33 min.", "phonopy, phonon spectrum and thermal properties from given force constants (16 atoms): 2 s on 4 vCPUs (Intel Xeon).", "phonopy, phonon density of states from given force constants (16 atoms): 2 s on 4 vCPUs (Intel Xeon).", "phonopy, phonon dispersion from given force constants (16 atoms): 2 s on 4 vCPUs (Intel Xeon).", "Together these used 8.9 vCPU-hours."]}}